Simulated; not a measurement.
{"formula": "K3Sm2ErSe6", "space_group": "C2/m", "property": "band gap", "method": {"name": "HSE06, without phonons or spin–orbit coupling", "program": "our DFT code", "known_error": "In our tests on six semiconductors with 4f electrons in the core, HSE06's gap was narrower than the measured one, mostly an edge of absorption, by 0.35 eV on average and by up to 0.6."}, "notes": ["HSE06's band edges were sought on its k-mesh, at points where the ground state's bands lie at or near their edges, and where its own levels pointed to a narrower gap. So a place that symmetry doesn't fix is usually taken from those bands, and is only rough.", "Real 4f levels can lie within the gap, and absorb light below it.", "Coordinates of k are in the reciprocal axes of the conventional cell.", "The remaining notes are on the crystal's structure and ground state.", "Sm and Er are calculated as trivalent, with their 4f electrons held in the core, so those moments and levels are left out. Their PAW files are pslibrary's, regenerated with an added f projector that was set by agreement with VASP.", "Sm's empty 4f level may really lie below the conduction band, and narrow the gap."], "values": {"band_gap_eV": 2.67, "gap_type": "indirect", "valence_top_at": "Γ", "conduction_bottom_at": "zone-boundary point k = (0, 1, 0)", "least_direct_gap_eV": 3.17, "least_direct_gap_at": "near k = (0, 0.85, 0)"}, "structure": {"cell": {"a": 7.297, "b": 12.644, "c": 7.94, "beta": 107.85}, "sites": [["K", "2a", 0, 0, 0], ["K", "4g", 0, 0.3318, 0], ["Sm", "4h", 0, 0.1664, 0.5], ["Er", "2d", 0, 0.5, 0.5], ["Se", "4i", 0.2439, 0, 0.71], ["Se", "8j", 0.2329, 0.3369, 0.7095]], "relaxed_in": "r²SCAN+rVV10", "starting_structure": "a calculated one from the Alexandria database"}, "ground_state": {"method": "r²SCAN+rVV10", "program": "our DFT code", "energy_above_hull_meV_per_atom": 2, "band_gap_eV": 2.2, "magnetic_order_without_4f_moments": "none"}, "run_times": {"this_property": ["Our DFT code, HSE06 single point with band energies (12 atoms, 30 k-points, bands at 6 k-points): 3.7 min on 16 vCPUs (Intel Xeon)."]}}